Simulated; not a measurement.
{"formula": "GaF3·3H2O", "space_group": "R3m", "property": "band gap", "method": {"name": "HSE06, without phonons or spin–orbit coupling, but for the values that name the coupling", "program": "dft", "known_error": "In our tests on crystals of molecules or rare-gas atoms, HSE06's gap was 2 to 4.6 eV narrower than our G₀W₀'s and 3.8 narrower than one measured band gap, though 0.3 above one edge of absorption."}, "notes": ["Coordinates of k are in the reciprocal axes of the conventional cell."], "structure": {"cell": {"a": 7.169, "c": 7.541}, "sites": [["Ga", "3a", 0, 0, 0], ["O", "9b", 0.1271, 0.8729, 0.1541], ["H", "18c", 0.0583, 0.3435, 0.1646], ["F", "9b", 0.2072, 0.7928, 0.5264]], "relaxed_in": "r²SCAN+rVV10", "starting_structure": "a guess, made by putting other elements into another crystal's structure, and relaxing or resizing it with learned potentials"}, "values": {"band_gap_eV": 7.75, "gap_type": "indirect", "valence_top_at": "zone-boundary point k = (0.5, 0.5, 0)", "conduction_bottom_at": "Γ", "least_direct_gap_eV": 7.96, "least_direct_gap_at": "Γ", "band_gap_with_spin_orbit_eV": 7.75}, "ground_state": {"method": "r²SCAN+rVV10", "program": "dft", "energy_above_hull_meV_per_atom": 0, "band_gap_eV": 6.26, "magnetic_order": "none"}, "notes_on_the_results": {"notes": ["Spin–orbit coupling doesn't change the gap in r²SCAN on this structure, and so is taken not to change HSE06's."]}, "run_times": {"this_property": ["HSE06 single point with band energies (13 atoms, 54 k-points, bands at 2 k-points): 28 s on 16 vCPUs (Intel Xeon).", "r²SCAN single point, 2 runs (13 atoms): 6 s (108 k-points) and 16 s (500 k-points) on 4 vCPUs (Intel Xeon).", "r²SCAN single point with band energies, 2 runs (13 atoms, 108 k-points): 7 s (bands at 8 k-points) and 11 s (bands at 82 k-points) on 4 vCPUs (Intel Xeon).", "r²SCAN+SOC single point with band energies (13 atoms, 108 k-points, with a search for the band edges over many further k-points): 11 s on 16 vCPUs (Intel Xeon).", "Together these used 13 vCPU-minutes.", "Of these, the runs added for a study of the band edges with spin–orbit coupling (methods run: r²SCAN, r²SCAN+SOC) used 5.6 vCPU-minutes.", "A calculation may also rest on runs that weren't added for it."]}}